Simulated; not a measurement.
{"formula": "La3Mo4O16F", "space_group": "P-1", "property": "point defect", "of": {"defect": "Zr on La's site", "site": ["La", "2i", 0.2162, 0.7206, 0.3774]}, "method": {"name": "DD-RSH-CAM supercell at one k-point, with the atoms held where r²SCAN left them after a search in PBEsol, and corrected for its size", "program": "VASP 6.6.1, with our DFT code for the band gap and the permittivities, and pydefect 0.10.1 for the correction", "known_error": "Seventeen donors' levels were 0.19 eV from measured ones on average, but the six deeper than 0.1 eV were 0.4 off and the worst 1.7."}, "notes": ["VASP then ran DD-RSH-CAM on four of the defect's structures and on the perfect cell, with the atoms held. Those are the states that were stable in r²SCAN or might become so, with any other spin that lay lowest in PBEsol but that neither of the two could hold, and the hybrid hasn't tested any other charge. The valence-band top is the perfect cell's highest level, moved by r²SCAN's step from its k-point to the true top, and the gap of 6.8 eV is DD-RSH-CAM's by our DFT code. DD-RSH-CAM's share of exact exchange falls from 100% at short range to 27% at long range, which is the inverse of the crystal's electronic permittivity, and is half way between at 0.4 Å. Where a band edge is made of d levels whose shell isn't full, DD-RSH-CAM's gap can be far too wide: by 1 to 3 eV in the monoxides from MnO to NiO (Liu et al., 2020, J. Phys.: Condens. Matter 32, 015502). In our tests it is 0.7 eV too wide in TiO₂, whose shell is empty, and in LiCoO₂, whose cobalt has no moment, it is 6.5 eV where HSE06 gives 4.2.", "Where Zr has a partly filled d or f shell, its levels are less sure, since its structures and spins come from semilocal functionals, and a hybrid too can misplace such a shell.", "Each charge's spin was chosen at a k-point that splits degenerate levels, and in PBEsol unless another came close there, so a higher one may be the true one. Only the nearest neighbours are listed, so longer bonds may be left out.", "The remaining notes are on the crystal's structure and ground state.", "In a wide-gap oxide of Ti, V, Nb, Ta, Mo or W, the gap in r²SCAN is typically 0 to 15% below the measured edge of absorption, by our tests."], "caution": "Some of these results are doubtful; see the notes after them.", "values": {"host_band_gap_eV": 6.76, "stable_charges": [1, 0, -1], "further_charges_may_be_stable": true, "transition_levels": [{"charges": "+1/0", "above_valence_band_eV": 5.2, "below_conduction_band_eV": 1.56}, {"charges": "0/-1", "above_valence_band_eV": 6.74, "below_conduction_band_eV": 0.02}]}, "structure": {"cell": {"a": 7.255, "b": 7.461, "c": 14.74, "alpha": 102.36, "beta": 101.33, "gamma": 100.24}, "sites": [["La", "2i", 0.1085, 0.1643, 0.2389], ["La", "2i", 0.2162, 0.7206, 0.3774], ["La", "2i", 0.2797, 0.6555, 0.1052], ["Mo", "2i", 0.1603, 0.4255, 0.8309], ["Mo", "2i", 0.2286, 0.2598, 0.4883], ["Mo", "2i", 0.3089, 0.0918, 0.015], ["Mo", "2i", 0.4003, 0.9246, 0.6715], ["O", "2i", 0.0291, 0.7859, 0.2139], ["O", "2i", 0.0697, 0.2275, 0.5616], ["O", "2i", 0.0915, 0.5448, 0.9321], ["O", "2i", 0.1249, 0.543, 0.7412], ["O", "2i", 0.1429, 0.9613, 0.9081], ["O", "2i", 0.164, 0.4168, 0.4186], ["O", "2i", 0.191, 0.9176, 0.7151], ["O", "2i", 0.2086, 0.0572, 0.3921], ["O", "2i", 0.24, 0.3051, 0.0436], ["O", "2i", 0.2631, 0.9957, 0.1141], ["O", "2i", 0.3346, 0.8928, 0.5466], ["O", "2i", 0.3951, 0.388, 0.8611], ["O", "2i", 0.4349, 0.8498, 0.2765], ["O", "2i", 0.4505, 0.8272, 0.0001], ["O", "2i", 0.4635, 0.3375, 0.5595], ["O", "2i", 0.4752, 0.2444, 0.3], ["F", "2i", 0.2317, 0.4854, 0.2309]], "relaxed_in": "r²SCAN", "starting_structure": "a calculated one from the Materials Project"}, "ground_state": {"method": "r²SCAN", "program": "our DFT code", "energy_above_hull_meV_per_atom": 8, "magnetic_order": "none"}, "notes_on_the_results": {"notes": ["Charges from +1 to −1 were calculated, in a supercell of 96 atoms whose images lie 9.4 Å apart. There, at one mean-value k-point, away from Γ, VASP relaxed 13 defect structures with PBEsol, and then, with r²SCAN, the best at each charge that the defect held. A relaxation stops, often at its first step in the second functional, once it is predicted to gain under 4 meV more in the first or 8 meV in the second, and that gain is counted. One that runs out of steps may have up to 50 meV left. The size correction (after Kumagai and Oba) uses a static permittivity of 11.8 to 14.1 by axis. Of three sites it is on the one that is lowest at a charge of +1, by 0.23 and 0.35 eV in PBEsol. Its other charges were started only there, and on another site its levels may differ.", "As the Fermi level rises through the gap, the defect's charge goes from +1 to 0, then −1. (+1/0) lies 5.20 eV above the valence-band top and 1.56 eV below the conduction-band bottom. (0/−1) lies 6.74 eV above the valence-band top and 0.02 eV below the conduction-band bottom.", "Counting from the valence-band top, the study from r²SCAN's energies, in HSE06's gap of 5.1 eV, has (+1/0) at 3.79 eV. That puts (+1/0) 1.30 eV below HSE06's conduction-band bottom. That study's energy at a charge of 0 isn't plain r²SCAN's, whose self-interaction tends to spread a carrier. The trapped electron's energy is taken from its orbital, as calculated in the same structure without that carrier.", "At a charge of +1, it has 7 O at 2.16 to 2.31 Å and 1 F at 2.23 Å, where La had 8 O at 2.45 to 2.85 Å and 1 F at 2.51 Å (of which 1 O is now 3.55 Å away). At a charge of 0, with one unpaired electron and 87% of the atoms' spin on one Mo, it has 7 O at 2.06 to 2.38 Å and 1 F at 2.25 Å, where La had 8 O at 2.45 to 2.85 Å and 1 F at 2.51 Å (of which 1 O is now 3.50 Å away). At a charge of −1, it has 6 O at 2.12 to 2.47 Å and 1 F at 2.22 Å, where La had 8 O at 2.45 to 2.85 Å and 1 F at 2.51 Å (of which 2 O are now 3.21 to 3.38 Å away), and lies 0.9 Å off the site.", "At a charge of −1, DD-RSH-CAM leaves a force of 1.8 eV/Å, net of any in the perfect cell, on an atom, so that state might gain up to some tenths of an eV by relaxing. With self-interaction taken out, the study in r²SCAN traps an electron 1.30 eV from the conduction-band bottom, at a charge of 0. Methods can differ by half an eV or more on such a carrier, even on one structure.", "No starting structure put a second electron into the first one's distortion, so a state with two may lie lower than any here, which would deepen its level or add one.", "The level (0/−1) lies so near the conduction-band bottom that the charge −1 may not be stable. In the study in r²SCAN, the last electron at a charge of −1 is bound hardly more deeply, if at all, than one that traps itself in the perfect crystal, which gains 1.06 eV with its self-interaction avoided. So it may belong or pass to the host, and that charge may not be stable."]}, "run_times": {"this_property": ["Our DFT code, r²SCAN DFPT permittivity and Born charges with their ground state (48 atoms, 18 k-points, further k-points of its own for the field's response): 61 s on 16 vCPUs (AMD EPYC).", "Our DFT code, RPA@r²SCAN dielectric matrix at one q-point with its ground state (48 atoms, 2 k-points, 3,103 empty bands, 100 eV screening cutoff): 6.6 min on 16 vCPUs (AMD EPYC).", "Our DFT code, DD-RSH-CAM single point (48 atoms, 8 k-points): 4.2 min on 32 vCPUs (AMD EPYC).", "Our DFT code, DD-RSH-CAM's screened stand-in single point with band energies (48 atoms, 8 k-points, bands at 5 k-points): 8.0 min on 32 vCPUs (AMD EPYC).", "Our DFT code, r²SCAN single point (48 atoms, 18 k-points): 17 s on 16 vCPUs (AMD EPYC).", "Our DFT code, HSE06 single point with band energies (48 atoms, 8 k-points, bands at 5 k-points): 8.1 min on 32 vCPUs (AMD EPYC).", "Our DFT code, r²SCAN single point with band energies (48 atoms, 32 k-points, bands at 4 k-points): 11 s on 16 vCPUs (AMD EPYC).", "Our DFT code, r²SCAN DFPT Γ-point phonons, permittivity and Born charges with their ground state (48 atoms, 18 k-points, further k-points of its own for the field's response): 5.0 min on 16 vCPUs (AMD EPYC).", "pydefect, finite-size charge corrections, 22 runs: 2 to 6 s each on 4 vCPUs, summing to 65 s.", "Its runs, timed or not, include those on the perfect crystal, and the semilocal search for the defect's structures."]}}